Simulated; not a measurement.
{"formula": "Sc3IrIn3Sn2", "space_group": "P-62m", "property": "Bader charges", "method": {"name": "r²SCAN, with Bader's analysis of the density", "program": "our DFT code", "known_error": "In our tests on over 100 crystals, our DFT code's and VASP's mean charges of an element differed by 0.01 e in the median, and by about 0.3 e at most, in perchlorates, where our DFT code's match a calculation with all the electrons."}, "notes": ["A Bader charge is not an oxidation state: in a salt it's usually smaller, and in an alloy it also counts how the atoms share the space.", "Our own script averages the atoms' charges, and gives any maximum of the density on a bond between two like atoms of a non-metal or metalloid to those atoms.", "Electrons between the atoms, as in an electride, count as an atom's unless the density has a maximum there.", "The values leave out spin–orbit coupling."], "structure": {"cell": {"a": 7.368, "c": 4.233}, "sites": [["Sc", "3f", 0.3808, 0, 0], ["Ir", "1a", 0, 0, 0], ["In", "3g", 0.7596, 0, 0.5], ["Sn", "2d", "1/3", "2/3", 0.5]], "relaxed_in": "r²SCAN", "starting_structure": "a calculated one from the Alexandria database"}, "values": {"mean_charges_e": {"Sc": 1.5, "Ir": -1.87, "In": 0.08, "Sn": -1.44}, "mean_basin_volumes_Å3": {"Sc": 13.1, "Ir": 26.3, "In": 21.8, "Sn": 33.9}}, "ground_state": {"method": "r²SCAN", "program": "our DFT code", "energy_above_hull_meV_per_atom": 22, "magnetic_order": "none"}, "run_times": {"this_property": ["Our DFT code, r²SCAN single point with Bader charges (9 atoms, 588 k-points): 35 s on 4 vCPUs (AMD EPYC)."]}}